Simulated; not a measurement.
{"formula": "SrAg2MgCl6", "space_group": "R3", "property": "Bader charges", "method": {"name": "r²SCAN+rVV10, with Bader's analysis of the density", "program": "our DFT code", "known_error": "In our tests on over 100 crystals, our DFT code's and VASP's mean charges of an element differed by 0.01 e in the median, and by about 0.3 e at most, in perchlorates, where our DFT code's match a calculation with all the electrons."}, "notes": ["A Bader charge is not an oxidation state: in a salt it's usually smaller, and in an alloy it also counts how the atoms share the space.", "Our own script averages the atoms' charges, and gives any maximum of the density on a bond between two like atoms of a non-metal or metalloid to those atoms.", "The remaining notes are on the crystal's structure and ground state.", "r²SCAN+rVV10 puts Cu's and Ag's filled d levels too high, so such a compound's gap is typically 1 to 2 eV too narrow, and can close."], "values": {"mean_charges_e": {"Ag": 0.61, "Sr": 1.63, "Mg": 1.74, "Cl": -0.77}, "mean_basin_volumes_Å3": {"Ag": 20.3, "Sr": 18.5, "Mg": 5.6, "Cl": 30.0}}, "structure": {"cell": {"a": 6.803, "c": 18.349}, "sites": [["Ag", "3a", 0, 0, 0], ["Ag", "3a", 0, 0, 0.4884], ["Sr", "3a", 0, 0, 0.1966], ["Mg", "3a", 0, 0, 0.6909], ["Cl", "9b", 0.009, 0.7143, 0.6059], ["Cl", "9b", 0.0141, 0.3641, 0.4307]], "relaxed_in": "r²SCAN+rVV10", "starting_structure": "a calculated one from the Alexandria database"}, "ground_state": {"method": "r²SCAN+rVV10", "program": "our DFT code", "energy_above_hull_meV_per_atom": 53, "magnetic_order": "none"}, "run_times": {"this_property": ["Our DFT code, r²SCAN+rVV10 single point with Bader charges (10 atoms, 196 k-points): 52 s on 4 vCPUs (Intel Xeon)."]}}